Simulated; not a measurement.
{"formula": "Fe3Ni", "space_group": "R-3m", "property": "surface energy and work function", "of": {"face": "(1 1 -2 0)", "terminations": ["2 Fe, with FeNi at 2.01 Å beneath it as cut", "FeNi, with 2 Fe at 2.01 Å beneath it as cut"]}, "method": {"name": "r²SCAN on a slab", "program": "dft", "known_error": "In our r²SCAN tests on four faces of Fe and Ni, work functions were 0.25 to 1.0 eV too low, and Fe's mean surface energy matched measurement; other magnets' are untested."}, "notes": ["The slab was started in the crystal's magnetic order, and no other was tried at the face.", "The surface stress is rough: in our test on one face of a metal, it went from 0.8 to 1.9 N/m with the mesh and the thickness.", "The moments are sizes, for each element's outermost atoms, however deep those lie. Each is within a sphere whose radius is about 0.4 of its atom's shortest bond, so a change in that bond at the face changes the value by that alone.", "The cut breaks 34.9 Fe–Fe (2.46 to 2.84 Å) and 34.9 Fe–Ni (2.46 to 2.84 Å) bonds per nm², for the two new faces together.", "The slab's two sides differ, so its energy and stress are their means, and any pair of numbers is in the order of the terminations.", "The slab is bare and stoichiometric. A learned potential (PET-OMat) chose its cut and starting positions, from which r²SCAN relaxed it, with its middle held. A reconstruction may have been missed, and no other thickness was tried.", "The remaining notes are on the crystal's structure and ground state.", "r²SCAN puts the magnetic metals Cr, Fe and Co too low in energy beside many of their compounds, so one that has been made can seem unstable, most of all where that element is among its competing phases.", "r²SCAN can give a metal moments that are too large, or that the real one lacks, and can choose the wrong order."], "structure": {"cell": {"a": 8.039, "c": 2.468}, "sites": [["Fe", "9d", 0.5, 0, 0.5], ["Ni", "3b", 0, 0, 0.5]], "relaxed_in": "r²SCAN", "starting_structure": "a calculated one from the Alexandria database", "slab": {"atoms": 12, "thickness_A": 12.1, "surface_cell": {"a": 2.47, "b": 4.71, "gamma": 79.9}}}, "values": {"mean_surface_energy_J_per_m2": 2.47, "work_function_eV": [4.79, 4.59], "mean_tensile_surface_stress_averaged_over_directions_N_per_m": 1.6, "outer_atoms_move_out_from_slab_middle_A": [{"Fe": -0.02}, {"Fe": 0.0, "Ni": -0.11}], "moment_within_spheres_of_topmost_atoms_μB": [{"Fe": 2.98, "Ni": 0.95}, {"Fe": 3.04, "Ni": 0.92}], "their_moment_within_spheres_in_the_crystal_μB": [{"Fe": 2.86, "Ni": 0.93}, {"Fe": 2.86, "Ni": 0.93}]}, "ground_state": {"method": "r²SCAN", "program": "dft", "energy_above_hull_meV_per_atom": 20, "magnetic_order": "ferromagnetic"}, "run_times": {"this_property": ["The learned potential PET-OMat, first guess at the structure, which DFT may not use (4 atoms): 8 s on 4 vCPUs (Intel Xeon).", "The learned potential PET-OMat, screening and relaxations of candidate slabs, 3 runs (at most 96 atoms): from 18 s (1 face) to 80 s (12 faces) on 16 vCPUs (Intel Xeon), summing to 2.0 min.", "r²SCAN relaxation in a fixed cell, 4 runs (spin-polarised, cell with vacuum): from 45 s (12 atoms, 120 k-points, 5 steps) to 2.2 min (40 atoms, 40 k-points, 5 steps) on 16 vCPUs (AMD EPYC), summing to 5.0 min.", "r²SCAN single point, 5 runs (spin-polarised): from 38 s (8 atoms, 2,156 k-points) to 2.4 min (40 atoms, 77 k-points, cell with vacuum) on 16 vCPUs (AMD EPYC), summing to 6.3 min.", "r²SCAN single point, 3 runs (4 atoms, spin-polarised): from 69 s (3,993 k-points) to 2.1 min (4,488 k-points) on 4 vCPUs (AMD EPYC), summing to 4.5 min.", "Together these used 3.9 vCPU-hours.", "These runs were for 4 cuts of its faces together."]}}